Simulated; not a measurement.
{"formula": "YAu2Zn4", "space_group": "P4_2/mnm", "property": "electric field gradients and quadrupole couplings", "method": {"name": "r²SCAN", "program": "dft", "known_error": "These runs use's own PAW data, which differ from the ground state's."}, "notes": ["The gradients are for atoms at rest. Vzz is the tensor's principal value of largest size. A coupling is the size of eQVzz/h, for the isotope's tabulated quadrupole moment Q (Stone, IAEA, INDC(NDS)-0833, 2021).", "Spin–orbit coupling is left out, which can move the gradients at and beside Au. In our tests it moved some heavy elements' by next to nothing, and Bi's in Bi₂Se₃ by over half."], "caution": "Some of these results are doubtful; see the notes after them.", "structure": {"cell": {"a": 7.6, "c": 4.263}, "sites": [["Y", "2a", 0, 0, 0], ["Au", "4f", 0.2915, 0.2915, 0], ["Zn", "8i", 0.1455, 0.5971, 0]], "relaxed_in": "r²SCAN", "starting_structure": "a calculated one from the Alexandria database"}, "values": {"sites": {"Y": {"Vzz_1e21_V_per_m2": 4.34, "asymmetry": 0.57}, "Au": {"Vzz_1e21_V_per_m2": 19.6, "asymmetry": 0.55, "Vzz_axis": "at right angles to c", "isotope": "197Au", "quadrupole_coupling_size_MHz": 260, "highest_NQR_line_MHz": 136}, "Zn": {"Vzz_1e21_V_per_m2": 3.86, "asymmetry": 0.18, "isotope": "67Zn", "quadrupole_coupling_size_MHz": 11.4, "highest_NQR_line_MHz": 3.4}}}, "ground_state": {"method": "r²SCAN", "program": "dft", "energy_above_hull_meV_per_atom": 19, "magnetic_order": "none"}, "notes_on_the_results": {"notes": ["By Löwdin's projections in the DFT code, Au's d orbitals hold 9.70 electrons, and dxy + dx²−y² − (dxz + dyz)/2 − dz² is 0.00, with z along the axis of Vzz. These counts move charge from anions to cations, so they compare only between sites with like neighbours, and to about 0.03 electron. A positive imbalance makes Vzz more positive, but uneven p orbitals, which aren't counted, often outweigh it.", "The gradient at Au is less sure than the known error says. Those of linear gold(I) were 11 to 38% too small, and those of square-planar gold(III) up to 1.9 mm/s off, most of all where the measured one is near zero.", "At Y and Zn, a coarser mesh of k-points may change the gradient by up to a quarter, or by 0.04 × 10²¹ V/m² where it is small."]}, "run_times": {"this_property": ["r²SCAN single point with electric field gradients (14 atoms, 720 k-points): 60 s on 4 vCPUs (Intel Xeon).", "r²SCAN single point with electric field gradients on a coarser k-mesh as a check (14 atoms, 350 k-points): 42 s on 4 vCPUs (Intel Xeon).", "r²SCAN single point (14 atoms, 350 k-points): 38 s on 4 vCPUs (AMD EPYC).", "Together these used 9.3 vCPU-minutes."]}}